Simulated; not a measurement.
{"formula": "La2MgRuO6", "space_group": "R-3", "property": "magnetocrystalline anisotropy and orbital moments", "method": {"name": "r²SCAN with spin–orbit coupling", "program": "dft", "known_error": "Our tests hardly cover such a crystal, and so don't give its error."}, "notes": ["With 4d and 5d ions we have set three insulators against measurements, whose sizes are uncertain by a factor of two or three. For SrRu₂O₆ and NaOsO₃ r²SCAN gave the measured easy axis, but a smaller size, by up to about five times, or fifteen with canting left out. For (NH₄)₂ReF₆, with rubidium standing in for its ammonium, it gave about twice the size that a powder's susceptibility suggests, and the other sign.", "The finest k-mesh has 432 points, with a smearing of 0.05 eV.", "The anisotropy is for 0 K, and includes the dipolar energy.", "The remaining notes are on the crystal's structure and ground state.", "r²SCAN can choose the wrong magnetic order, or give one to a crystal that really has none."], "caution": "Some of these results are doubtful; see the notes after them.", "values": {"anisotropy_constant_MJ_per_m3": -5.35, "anisotropy_energy_meV_per_magnetic_atom": -4.1, "easy_plane_at_right_angles_to": "c", "direction_is_clear_of_the_known_error": null, "spin_magnetisation_T": 0.19}, "structure": {"cell": {"a": 5.667, "c": 13.215}, "sites": [["La", "6c", 0, 0, 0.2521], ["Mg", "3a", 0, 0, 0], ["Ru", "3b", 0, 0, 0.5], ["O", "18f", 0.0034, 0.4265, 0.2484]], "relaxed_in": "r²SCAN", "starting_structure": "a calculated one, made by putting other elements into a structure from the Materials Project or the Crystallography Open Database and relaxing it with the learned potential PET-OMat"}, "ground_state": {"method": "r²SCAN", "program": "dft", "energy_above_hull_meV_per_atom": 7, "magnetic_order": "ferromagnetic"}, "notes_on_the_results": {"notes": ["These values may be far off, even in sign, since it is an insulator whose Ru has 3 of one spin's d orbitals, and 1 of the other's, over 80% full. In a 4d or 5d ion with four d electrons, spin–orbit coupling may really cancel the moment.", "The anisotropy is from self-consistent runs with spin–orbit coupling, since second variation fails for it. In r²SCAN, without the coupling, the spin moments within atomic spheres are Ru 1.15, O 0.07 μB. Without spin–orbit coupling, and on a rough k-mesh, the gap is about 0.4 eV. With the coupling, the narrowest in the self-consistent runs is 0.42 eV.", "The spins come out lying in the plane at right angles to c. Along c they cost 4.09 meV per magnetic atom more, so K = −5.35 MJ/m³.", "No orbital moments are given, since they come from second variation, which fails for this crystal.", "The anisotropy field 2|K|/M would be 70.6 T, but no field, magnetic hardness or energy product is given as a value where μ₀M is under 0.2 T.", "The remaining notes are on the crystal's structure and ground state.", "The crystal lies 7 meV per atom above another structure of this formula, one from our own calculations in space group P2_1/c.", "Without a U, the gap in r²SCAN of a compound with moments on an open d shell can be several times too narrow.", "The ground state leaves out spin–orbit coupling, which is strong on Ru, and can change or remove the moments, and with them the order and any gap."]}, "run_times": {"this_property": ["r²SCAN single point with force-theorem magnetic anisotropy, stopped by an error (10 atoms, 5×5×5 k-mesh, spin-polarised): 12 s on 16 vCPUs (AMD EPYC).", "r²SCAN single point (10 atoms, 5×5×5 k-mesh, spin-polarised): 15 s on 4 vCPUs (AMD EPYC).", "pymatgen, Ewald sums of magnetic dipoles: 1 s on 4 vCPUs (AMD EPYC).", "r²SCAN+SOC single point, 4 runs (10 atoms): from 21 s (5×5×5 k-mesh) to 2.2 min (432 k-points) on 16 vCPUs (AMD EPYC), summing to 4.0 min.", "Together these used 68 vCPU-minutes."]}}